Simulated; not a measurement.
{"formula": "BaMg4In2", "space_group": "R-3m", "property": "relaxed structure and formation energy", "method": {"name": "r²SCAN", "program": "dft", "known_error": "On alloys and other crystals with few anions or none in our tests, it missed measured formation enthalpies by 0.05 eV per atom and volumes by 1.5% on average. Its competing phases and elements may have used any of our builds. Put on one zero, their energies agreed within 0.13 meV per atom in nine of ten, but about one magnetic run in fifty ended in another state."}, "notes": ["A learned potential took the relaxation's first steps, and DFT finished it. No distortion of lower symmetry was looked for, except any that an order of spins or orbitals brings, so the crystal may be unstable against one.", "The hull is built from a list of measured and predicted phases of these elements, in the same method. Most of those were relaxed by a learned potential and then loosely by DFT, which in a few left the potential's cell as it was.", "The states at the Fermi level are averaged over about 0.1 eV.", "A label such as Mg1 counts that element's sites, in the structure's order.", "The formation energy is relative to bcc Ba, hcp Mg and tetragonal In.", "Our list of phases has no other structure of this formula, so none was compared."], "values": {"formation_energy_eV_per_atom": -0.283, "energy_above_hull_meV_per_atom": 18, "cohesive_energy_eV_per_atom": 2.24, "band_gap_eV": 0.0, "states_at_fermi_level_per_eV_per_atom": 0.4, "unenhanced_sommerfeld_coefficient_mJ_per_K2_per_mol_of_atoms": 0.94, "density_g_per_cm3": 3.91, "volume_Å3_per_atom": 28.17, "magnetic_order": "none", "dimensions_of_bonding": 3, "is_polar": false, "nearest_neighbours_Å": {"Mg–In": 2.91, "Ba–In": 3.69}, "neighbours": {"Ba": "6 In at 3.69 Å and 8 Mg (2 at 3.93 and 6 at 4.04 Å)", "Mg1": "4 In (1 at 3.03 and 3 at 3.28 Å), 6 Mg (3 at 3.05 and 3 at 3.19 Å) and 1 Ba at 3.93 Å [3 more Mg at 3.79 Å]", "Mg2": "3 In at 2.91 Å, 7 Mg (3 at 3.05, 1 at 3.57 and 3 at 3.79 Å) and 3 Ba at 4.04 Å", "In": "7 Mg (3 at 2.91, 1 at 3.03 and 3 at 3.28 Å) and 3 Ba at 3.69 Å"}, "lowest_mixture_of_other_formulas": [{"formula": "BaMg2In2", "space_group": "I4/mmm", "share_of_atoms": 0.714, "formation_energy_eV_per_atom": -0.421, "structure_is_from": "the Materials Project"}, {"formula": "Mg", "share_of_atoms": 0.286}], "energy_above_that_mixture_meV_per_atom": 18}, "structure": {"cell": {"a": 4.95, "c": 27.879}, "sites": [["Ba", "3a", 0, 0, 0], ["Mg", "6c", 0, 0, 0.1411], ["Mg", "6c", 0, 0, 0.436], ["In", "6c", 0, 0, 0.2497]], "relaxed_in": "r²SCAN", "before_relaxation": {"source": "a calculated one from the Alexandria database", "space_group": "R-3m", "cell": {"a": 5.001, "c": 27.633}, "sites": [["Ba", "3a", 0, 0, 0], ["Mg", "6c", 0, 0, 0.1408], ["Mg", "6c", 0, 0, 0.4348], ["In", "6c", 0, 0, 0.2508]]}}, "notes_on_the_results": {"notes": ["The relaxed crystal is itself among the listed phases, one from Alexandria.", "No moments survive from a start with parallel spins."]}, "run_times": {"relaxation_and_ground_state": ["The learned potential PET-MAD, first guess at the structure, which DFT may not use (7 atoms): 9 s on 4 vCPUs (AMD EPYC).", "r²SCAN single point, 4 runs (7 atoms): from 10 s (196 k-points, light settings) to 15 s (500 k-points) on 4 vCPUs (AMD EPYC), summing to 49 s.", "r²SCAN relaxation (7 atoms, 242 k-points, 5 steps): 15 s on 4 vCPUs (AMD EPYC).", "r²SCAN single point with band energies (7 atoms, 256 k-points, bands at 150 k-points): 6 s on 16 vCPUs (AMD EPYC).", "Together these used 6.5 vCPU-minutes."]}}